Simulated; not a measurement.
{"formula": "MgMnGe", "space_group": "P4/nmm", "property": "shifts of the vibrations at Γ with pressure", "method": {"name": "harmonic modes at Γ, from force constants by displacements in r²SCAN, in cells with 2% less and more volume, with the shape and atoms relaxed, in the same magnetic order", "program": "The DFT code, with our own scripts for the modes and their slopes", "known_error": "In our only test on a metal, Sb, the slope was nearly twice the measured one, while in 14 insulators without moments, half of 62 measured slopes, all under 10 cm⁻¹ per GPa, were met within 0.4."}, "notes": ["A Grüneisen parameter is −d ln ν/d ln V, and a slope is that times the frequency over the bulk modulus, both at zero pressure and 0 K.", "In our tests, two codes' Grüneisen parameters differed by up to 0.15 for lines above 170 cm⁻¹, and mostly by up to 0.4 for those from 90 to 150, and none under 90 was compared. For a line near 90 cm⁻¹ that pressure softens fast, they were −5.9 and −4.4.", "In our tests on 20 non-magnetic metals in r²SCAN, 1.5 times the k-points along each axis changed the highest line's Grüneisen parameter by 3% or less in 18, and by 10 and 14% in the other two.", "The k-points can move a metal's low modes far: in our tests a denser mesh raised one by half in one metal, and made a large imaginary one real in another.", "The remaining notes are on the crystal's structure and ground state.", "r²SCAN can give a metal moments that are too large, or that the real one lacks, and can choose the wrong order.", "r²SCAN's large moments on Mn made several metals' volumes over 5% too large in our tests."], "caution": "Some of these results are doubtful; see the notes after them.", "values": {"highest_mode_slope_cm-1_per_GPa": 5.0, "highest_mode_gruneisen_parameter": 1.29, "least_gruneisen_parameter_of_modes_from_50_cm-1": 0.7, "modes": [{"frequency_cm-1": 108, "symmetry": "Eg", "allowed_in": "Raman", "gruneisen_parameter": 0.7, "slope_cm-1_per_GPa": 1.1, "kinetic_energy_and_motion": "Ge 74%, Mn 18%"}, {"frequency_cm-1": 170, "symmetry": "Eg", "allowed_in": "Raman", "gruneisen_parameter": 2.14, "slope_cm-1_per_GPa": 5.4, "kinetic_energy_and_motion": "Mg 73%, Mn 27%; stretches Mg–Ge"}, {"frequency_cm-1": 176, "symmetry": "Eu", "allowed_in": "infrared", "gruneisen_parameter": 2.28, "slope_cm-1_per_GPa": 6.0, "kinetic_energy_and_motion": "Mg 74%, Mn 26%; stretches Mg–Ge"}, {"frequency_cm-1": 180, "symmetry": "A1g", "allowed_in": "Raman", "gruneisen_parameter": 0.99, "slope_cm-1_per_GPa": 2.6, "kinetic_energy_and_motion": "Ge 88%"}, {"frequency_cm-1": 202, "symmetry": "B1g", "allowed_in": "Raman", "gruneisen_parameter": 1.48, "slope_cm-1_per_GPa": 4.5, "kinetic_energy_and_motion": "Mn 100%; stretches Mn–Ge"}, {"frequency_cm-1": 217, "symmetry": "Eu", "allowed_in": "infrared", "gruneisen_parameter": 1.36, "slope_cm-1_per_GPa": 4.4, "kinetic_energy_and_motion": "Ge 52%, Mn 38%; stretches Mn–Ge and Mg–Ge"}, {"frequency_cm-1": 238, "symmetry": "A2u", "allowed_in": "infrared", "gruneisen_parameter": 1.71, "slope_cm-1_per_GPa": 6.0, "kinetic_energy_and_motion": "Mg 67%, Ge 32%; stretches Mg–Ge"}, {"frequency_cm-1": 243, "symmetry": "Eg", "allowed_in": "Raman", "gruneisen_parameter": 1.69, "slope_cm-1_per_GPa": 6.1, "kinetic_energy_and_motion": "Mn 56%, Ge 26%, Mg 18%; stretches Mn–Ge and Mg–Ge"}, {"frequency_cm-1": 246, "symmetry": "A1g", "allowed_in": "Raman", "gruneisen_parameter": 1.76, "slope_cm-1_per_GPa": 6.4, "kinetic_energy_and_motion": "Mg 88%; stretches Mg–Ge"}, {"frequency_cm-1": 258, "symmetry": "A2u", "allowed_in": "infrared", "gruneisen_parameter": 1.29, "slope_cm-1_per_GPa": 5.0, "kinetic_energy_and_motion": "Mn 63%, Ge 20%, Mg 17%; stretches Mn–Ge"}], "bulk_modulus_GPa": 67, "percent_change_of_axes_for_1_percent_of_volume": {"a": 0.36, "c": 0.28}}, "structure": {"origin_choice": 2, "cell": {"a": 4.012, "c": 6.538}, "sites": [["Mg", "2c", 0.25, 0.25, 0.3377], ["Mn", "2a", 0.75, 0.25, 0], ["Ge", "2c", 0.25, 0.25, 0.7556]], "relaxed_in": "r²SCAN", "starting_structure": "a measured one from the Crystallography Open Database"}, "ground_state": {"method": "r²SCAN", "program": "dft", "energy_above_hull_meV_per_atom": 0, "magnetic_order": "antiferromagnetic"}, "notes_on_the_results": {"notes": ["If it's really a metal, free electrons largely hide the infrared lines.", "A separate calculation of its harmonic spectrum, by frozen waves, found no imaginary mode at its own wavevectors."]}, "run_times": {"this_property": ["r²SCAN relaxation in a fixed cell, 5 runs (6 atoms, 810 k-points, spin-polarised): from 13 s (1 step) to 32 s (4 steps) on 16 vCPUs, summing to 1.7 min.", "r²SCAN finite-difference Γ-point phonons with their ground state, 3 runs (6 atoms, 810 k-points, spin-polarised): 2.4 to 5.2 min each on 16 vCPUs, summing to 10 min.", "Together these used 3.1 vCPU-hours."]}}